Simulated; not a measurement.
{"formula": "La14CSb8O7", "space_group": "P4bm", "property": "relaxed structure and formation energy", "method": {"name": "r²SCAN+rVV10", "program": "dft"}, "notes": ["The values with spin–orbit coupling rest on a further run, with no atom moved. All the others leave it out.", "The hull is built from a list of measured and predicted phases of these elements, in the same method. Most of those were relaxed by a learned potential and then loosely by DFT, which in a few left the potential's cell as it was.", "The states at the Fermi level are averaged over about 0.1 eV.", "A label such as La1 counts that element's sites, in the structure's order.", "Our list of phases has no other structure of this formula, so none was compared."], "structure": {"cell": {"a": 13.171, "c": 9.477}, "sites": [["La", "2a", 0, 0, 0], ["La", "2b", 0.5, 0, 0.0243], ["La", "4c", 0.1094, 0.6094, 0.6859], ["La", "4c", 0.2509, 0.7509, 0.0142], ["La", "8d", 0.0091, 0.7508, 0.3445], ["La", "8d", 0.115, 0.154, 0.6783], ["C", "2a", 0, 0, 0.7494], ["Sb", "2a", 0, 0, 0.373], ["Sb", "2b", 0.5, 0, 0.3846], ["Sb", "4c", 0.2588, 0.7588, 0.3718], ["Sb", "8d", 0.0013, 0.7491, 0.9862], ["O", "2b", 0.5, 0, 0.7887], ["O", "4c", 0.236, 0.736, 0.7738], ["O", "8d", 0.0289, 0.7593, 0.588]], "relaxed_in": "r²SCAN+rVV10", "before_relaxation": {"source": "a calculated one from the Materials Project", "space_group": "P4bm", "cell": {"a": 13.275, "c": 9.384}, "sites": [["La", "2a", 0, 0, 0], ["La", "2b", 0.5, 0, 0.0262], ["La", "4c", 0.1095, 0.6095, 0.686], ["La", "4c", 0.251, 0.751, 0.0199], ["La", "8d", 0.0099, 0.7492, 0.3425], ["La", "8d", 0.117, 0.1553, 0.6785], ["C", "2a", 0, 0, 0.7478], ["Sb", "2a", 0, 0, 0.3881], ["Sb", "2b", 0.5, 0, 0.3897], ["Sb", "4c", 0.2594, 0.7594, 0.3746], ["Sb", "8d", 0.0016, 0.7506, 0.9852], ["O", "2b", 0.5, 0, 0.7895], ["O", "4c", 0.2367, 0.7367, 0.7743], ["O", "8d", 0.0284, 0.7602, 0.5891]]}}, "values": {"formation_energy_eV_per_atom": -2.309, "energy_above_hull_meV_per_atom": 17, "cohesive_energy_eV_per_atom": 5.95, "band_gap_eV": 0.0, "states_at_fermi_level_per_eV_per_atom": 0.12, "unenhanced_sommerfeld_coefficient_mJ_per_K2_per_mol_of_atoms": 0.27, "density_g_per_cm3": 6.15, "volume_Å3_per_atom": 27.4, "magnetic_order": "none", "formation_energy_with_spin_orbit_eV_per_atom": -2.312, "band_gap_with_spin_orbit_eV": 0.0, "states_at_fermi_level_with_spin_orbit_per_eV_per_atom": 0.12, "dimensions_of_bonding": 3, "is_polar": true, "nearest_neighbours_Å": {"La–O": 2.23, "La–C": 2.38, "La–Sb": 3.3}, "neighbours": {"La1": "1 C at 2.38 Å, 5 Sb (4 at 3.31 and 1 at 3.54 Å) and 4 La at 3.96 Å", "La2, La4 and La5": "1 O at 2.23 to 2.33 Å, 5 Sb at 3.30 to 3.41 Å and 2 La at 3.77 to 3.96 Å", "La3": "4 O (1 at 2.26, 2 at 2.43 and 1 at 2.50 Å), 3 Sb (1 at 3.51 and 2 at 3.68 Å) and 7 La at 3.68 to 4.08 Å [1 more Sb at 4.07 Å]", "La6": "3 O (1 at 2.37, 1 at 2.42 and 1 at 2.49 Å), 1 C at 2.62 Å, 4 Sb at 3.53 to 3.97 Å and 6 La at 3.58 to 3.96 Å", "C": "5 La (1 at 2.38 and 4 at 2.62 Å) [CLa₅ square pyramid]", "Sb1": "5 La (4 at 3.30 and 1 at 3.54 Å) [4 more La at 3.84 Å]", "Sb2, Sb3 and Sb4": "7 La at 3.30 to 3.68 Å [more La from 3.97 Å]", "O1": "3 La (1 at 2.23 and 2 at 2.26 Å) [OLa₃ trigonal plane]", "O2 and O3": "4 La at 2.30 to 2.50 Å"}, "lowest_mixture_of_other_formulas": [{"formula": "La9Sb5O5", "space_group": "P4/n", "share_of_atoms": 0.887, "formation_energy_eV_per_atom": -2.494, "structure_is_from": "the Materials Project"}, {"formula": "LaSb", "space_group": "Fm-3m", "share_of_atoms": 0.067, "formation_energy_eV_per_atom": -1.52, "structure_is_from": "the Materials Project"}, {"formula": "LaC2", "space_group": "I4/mmm", "share_of_atoms": 0.03, "formation_energy_eV_per_atom": -0.331, "structure_is_from": "the Materials Project"}, {"formula": "LaC4", "space_group": "C2/m", "share_of_atoms": 0.017, "formation_energy_eV_per_atom": -0.234, "structure_is_from": "our own calculations"}], "energy_above_that_mixture_meV_per_atom": 17}, "notes_on_the_results": {"notes": ["DFT reaches this structure both by itself and after a learned potential has taken the relaxation's first steps. No distortion of lower symmetry was looked for, except any that an order of spins or orbitals brings, so the crystal may be unstable against one.", "Through its 0 to 1 C and 0 to 4 O, each La shares edges with 0 to 3 La, and corners with 2 to 7 La (La–C/O–La 105 to 150°). That count leaves out Sb.", "The formation energy is relative to double hcp La, graphite, rhombohedral Sb and O₂ molecules.", "The relaxed crystal is itself among the listed phases, one from the Materials Project, and the Materials Project or the COD lists a sample in its space group.", "No lower state came from starting with parallel or opposed spins."], "on_the_method": {"known_error": "On compounds with a large volume per atom in our tests, it missed measured formation enthalpies by 0.06 eV per atom and volumes by 1.7% on average. Its competing phases and elements may have used any of our builds. Put on one zero, their energies agreed within 0.13 meV per atom in nine of ten, but about one magnetic run in fifty ended in another state."}}, "run_times": {"relaxation_and_ground_state": ["The learned potential PET-MAD, first guess at the structure, which DFT may not use (60 atoms): 18 s on 4 vCPUs (AMD EPYC).", "r²SCAN+rVV10 single point, 12 runs: from 31 s (60 atoms, 24 k-points, light settings) to 4.4 min (120 atoms, 12 k-points, spin-polarised, light settings) on 16 vCPUs (AMD EPYC), summing to 19 min.", "r²SCAN+rVV10 relaxation, 2 runs (60 atoms): 49 s (8 k-points, 5 steps) and 2.2 min (24 k-points, 7 steps) on 16 vCPUs (AMD EPYC).", "r²SCAN+rVV10 single point with band energies (60 atoms, 45 k-points, bands at 58 k-points): 4.9 min on 16 vCPUs (AMD EPYC).", "r²SCAN+rVV10 single point with density of states (60 atoms, 3×3×3 k-mesh, 6×6×6 k-mesh for the density of states): 1.9 min on 16 vCPUs (AMD EPYC).", "r²SCAN+rVV10+SOC single point with density of states (60 atoms, 3×3×3 k-mesh, 6×6×6 k-mesh for the density of states): 14 min on 16 vCPUs (AMD EPYC).", "Together these used 11 vCPU-hours."]}}